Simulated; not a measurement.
{"formula": "ZrVF6", "space_group": "Fm-3m", "property": "core-level binding energy in X-ray photoemission", "of": {"line": "F 1s"}, "method": {"name": "HSE06 without the valence electrons' spin–orbit coupling, with a core electron taken out of one atom in a supercell of 64 atoms, and the valence electrons relaxed (ΔSCF)", "program": "dft", "known_error": "In our tests without moments, this calculation in HSE06 missed 25 measured lines of B to Ti by 0.45 eV on average, mostly on the low side."}, "notes": ["The spins were started in the crystal's antiferromagnetic order, but without its U.", "Counted from the valence band's top, an energy tells as much of that top as of the atom's charge, and a spectrum that is counted from the Fermi level would lie higher.", "The energies are the calculation's own, with no measured line to set their scale. In the supercell, the DFT code's search for a lower state of the electrons was off. Satellites, vibrations and surfaces are left out.", "The remaining notes are on the crystal's structure and ground state.", "In our tests on five chlorides and bromides, the gap in r²SCAN with a U was up to 1.5 eV too narrow. We have tested no fluoride, whose gap may be several eV too narrow.", "r²SCAN+U can choose the wrong magnetic order, or give one to a crystal that really has none."], "structure": {"cell": {"a": 8.162}, "sites": [["Zr", "4a", 0, 0, 0], ["V", "4b", 0.5, 0.5, 0.5], ["F", "24e", 0.2467, 0, 0]], "relaxed_in": "r²SCAN+U (U = 1 eV on V)", "starting_structure": "a measured one from the Crystallography Open Database"}, "values": {"binding_energy_from_the_valence_band_top_eV": 684.7, "counted_from": "the valence band's top"}, "ground_state": {"method": "r²SCAN+U", "program": "dft", "energy_above_hull_meV_per_atom": 2, "magnetic_order": "antiferromagnetic"}, "notes_on_the_results": {"notes": ["The same calculation in plain r²SCAN gives 686.43 eV. Part of that difference is the core's own, and alike in all of the element's crystals.", "The hole leaves the supercell charged. The DFT code adds 0.79 eV for its periodic images, with the electrons' permittivity of 2.6 that it gives in PBEsol+U."]}, "run_times": {"this_property": ["HSE06 single point (16 atoms, 16 k-points, spin-polarised): 16 s on 16 vCPUs (AMD EPYC).", "PBEsol+U DFPT permittivity and Born charges with their ground state (16 atoms, 64 k-points, further k-points of its own for the field's response, spin-polarised): 20 s on 16 vCPUs (AMD EPYC).", "pydefect, image-charge correction: 1 s on 4 vCPUs (AMD EPYC).", "HSE06 ΔSCF core-level binding energy from a ground state and a core-hole run (64 atoms, 4 k-points, spin-polarised): 22 min on 32 vCPUs (AMD EPYC).", "r²SCAN+U single point (16 atoms, 16 k-points, spin-polarised): 15 s on 4 vCPUs (AMD EPYC).", "r²SCAN single point (16 atoms, 16 k-points, spin-polarised): 11 s on 4 vCPUs (AMD EPYC).", "r²SCAN ΔSCF core-level binding energy from a ground state and a core-hole run (64 atoms, 4 k-points, spin-polarised): 78 s on 16 vCPUs (AMD EPYC).", "Together these used 12 vCPU-hours."]}}